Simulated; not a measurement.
{"material": "amorphous Ge₄₁Sb₂₅Se₃₄", "nominal_atomic_percent": {"Ge": 41.0, "Sb": 25.0, "Se": 34.0}, "how_its_cells_were_made": "A learned potential (a NEP) cooled 6 melts of about 100 atoms (starting temperature 1200 K) at 0.7 K/ps, under 0.3 GPa, and another, PET-MAD, annealed them. VASP, in r²SCAN+rVV10 without spin, then relaxed each glass's atoms and volume at 0 K. The melts were cooled under a load, which was chosen to bring six trial glasses near their measured densities. So fast a quench leaves more disorder than a real glass has, and the composition may really crystallise or unmix.", "cell": "Number 3 of 6. One cell's values scatter about the glass's.", "atoms_in_the_cell": {"Ge": 40, "Sb": 24, "Se": 33}, "structure": {"method": "A learned potential's quench, last relaxed in r²SCAN+rVV10 by our DFT code.", "cubic_cell_side_angstrom": 13.845, "positions_angstrom": {"Ge": [[13.14, 1.17, 1.28], [2.25, 10.95, 6.3], [13.56, 9.39, 10.86], [0.24, 2.43, 13.24], [4.62, 0.58, 8.49], [13.58, 5.42, 10.64], [10.91, 13.73, 9.02], [4.42, 11.41, 3.35], [6.22, 6.26, 8.2], [13.65, 11.53, 1.87], [13.0, 13.27, 5.64], [1.72, 6.3, 13.65], [7.65, 7.47, 12.29], [3.39, 7.51, 4.03], [13.77, 4.69, 0.33], [6.22, 0.18, 4.79], [3.2, 3.06, 11.11], [7.7, 12.88, 1.29], [10.0, 2.61, 11.18], [12.31, 4.93, 2.36], [11.31, 12.05, 7.25], [12.45, 2.11, 11.36], [3.96, 10.12, 9.19], [9.86, 13.66, 2.16], [5.26, 6.52, 11.95], [10.74, 7.58, 13.27], [0.69, 8.45, 13.08], [11.8, 10.82, 13.69], [6.8, 11.93, 3.41], [9.95, 1.82, 3.63], [13.36, 8.78, 6.33], [7.9, 4.15, 5.45], [4.13, 6.02, 0.34], [1.58, 10.23, 0.69], [13.48, 6.32, 4.11], [3.22, 5.78, 5.87], [2.98, 13.25, 6.8], [6.09, 11.99, 11.61], [9.43, 0.92, 5.97], [3.97, 9.71, 5.11]], "Sb": [[9.31, 5.06, 10.16], [2.21, 0.83, 12.28], [8.15, 11.3, 10.03], [5.79, 9.69, 7.17], [3.61, 8.72, 11.46], [0.68, 5.05, 6.24], [9.05, 12.08, 5.85], [1.81, 2.78, 4.74], [4.46, 3.67, 1.57], [5.76, 3.62, 11.8], [6.93, 3.86, 9.16], [4.08, 0.79, 0.63], [8.21, 3.7, 2.78], [9.49, 8.17, 7.18], [6.85, 12.3, 7.74], [7.68, 8.23, 9.52], [10.95, 5.69, 7.8], [7.66, 4.93, 13.6], [3.87, 11.48, 0.73], [7.02, 1.88, 6.79], [6.57, 0.4, 13.02], [3.8, 12.52, 10.37], [9.64, 9.65, 2.37], [5.72, 9.78, 13.12]], "Se": [[8.93, 0.56, 10.27], [11.59, 9.73, 8.0], [1.72, 9.91, 8.34], [4.86, 7.5, 2.1], [2.03, 5.43, 11.33], [4.22, 3.68, 5.33], [0.16, 10.98, 5.07], [12.78, 13.75, 10.48], [1.95, 3.84, 2.3], [0.87, 0.46, 7.12], [11.16, 9.39, 11.55], [0.84, 13.69, 2.48], [6.66, 1.4, 2.79], [10.26, 4.52, 5.62], [11.75, 7.91, 4.68], [0.27, 11.8, 13.09], [13.33, 3.38, 9.49], [11.18, 1.69, 7.44], [12.62, 8.43, 0.86], [10.15, 5.73, 2.03], [3.86, 6.68, 8.01], [9.31, 2.87, 13.47], [3.75, 13.64, 4.38], [12.03, 5.38, 12.48], [10.87, 11.8, 3.37], [1.25, 7.77, 3.02], [3.37, 2.76, 8.77], [8.66, 10.83, 0.28], [6.95, 6.35, 5.89], [12.32, 2.58, 3.22], [11.27, 0.08, 0.27], [13.36, 7.32, 9.35], [7.43, 9.65, 3.73]]}}, "density": {"method": "The volume that VASP's r²SCAN+rVV10 gave after the learned potential's quench.", "known_error": "It was about 4% under the measured density in 32 chalcogenide glasses and films.", "g_per_cm3": 5.28}, "thermal_conductivity": {"method": "Calculated by the harmonic theory of Allen and Feldman, in r²SCAN+rVV10 without spin, by our plane-wave PAW DFT code. That relaxed the cell's atoms again at its volume, to 0.003 eV/Å, and found its force constants by perturbation theory, at 300 eV and Γ. They were interpolated to 4×4×4 wavevectors. The long-ranged forces of the Born charges are left out in this cell, where the filled and empty levels at that k-point, which may be a defect's, lie within 0.5 eV, and the levels there are smeared by 0.05 eV. A mode's diffusivity sums its couplings to the others by the heat flux, and we gave that sum's delta function a Gaussian's standard deviation of 0.41 meV, which is four spacings of the lower half of the modes. The modes have Bose–Einstein statistics, and the structure is frozen at every temperature. Anharmonicity, the long free paths of sound waves, any electrons' heat and a film's interfaces are left out.", "known_error": "It usually reads low, and it failed its check on changes. For about 35 chalcogenide glasses and films at room temperature, it gave a median of about 0.75 of the measured value, and 0.6 to 1.15 for eight in ten. Most bulk selenides read about 0.7, as did Ge₂Sb₂Te₅, the best-measured film, while one laboratory's films and two Te-rich glasses mostly read high. It followed the changes among bulk Ge–Ga–Se glasses, but among like tellurides it did worse than assuming none. Other temperatures are unchecked, and many such glasses soften or crystallise below 600 K.", "at_300_k_w_per_m_k": 0.184, "along_x_y_and_z_at_300_k_w_per_m_k": [0.174, 0.198, 0.178], "by_temperature_w_per_m_k": {"100 K": 0.167, "150 K": 0.177, "200 K": 0.181, "250 K": 0.183, "300 K": 0.184, "400 K": 0.185, "500 K": 0.185, "600 K": 0.186}}, "run_times": ["r²SCAN+rVV10 relaxation, perturbation theory and Allen–Feldman sums in our DFT code (97 atoms): 923 s on 16 vCPUs (AMD EPYC)."]}